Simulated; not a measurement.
{"formula": "Rh2CrGa", "space_group": "P4/mmm", "property": "Bader charges", "method": {"name": "r²SCAN, with Bader's analysis of the density", "program": "our DFT code", "known_error": "In our tests on over 100 crystals, our DFT code's and VASP's mean charges of an element differed by 0.01 e in the median, and by about 0.3 e at most, in perchlorates, where our DFT code's match a calculation with all the electrons."}, "notes": ["A Bader charge is not an oxidation state: in a salt it's usually smaller, and in an alloy it also counts how the atoms share the space.", "Our own script averages the atoms' charges, and gives any maximum of the density on a bond between two like atoms of a non-metal or metalloid to those atoms.", "Electrons between the atoms, as in an electride, count as an atom's unless the density has a maximum there.", "The remaining notes are on the crystal's structure and ground state.", "r²SCAN puts the magnetic metals Cr, Fe and Co too low in energy beside many of their compounds, so one that has been made can seem unstable, most of all where that element is among its competing phases.", "r²SCAN can give a metal moments that are too large, or that the real one lacks, and can choose the wrong order."], "values": {"mean_charges_e": {"Rh": -0.75, "Cr": 0.95, "Ga": 0.55}, "mean_basin_volumes_Å3": {"Rh": 16.8, "Cr": 9.9, "Ga": 11.3}}, "structure": {"cell": {"a": 4.219, "c": 3.071}, "sites": [["Rh", "2e", 0, 0.5, 0.5], ["Cr", "1a", 0, 0, 0], ["Ga", "1c", 0.5, 0.5, 0]], "relaxed_in": "r²SCAN", "starting_structure": "a calculated one from the Open Quantum Materials Database"}, "ground_state": {"method": "r²SCAN", "program": "our DFT code", "energy_above_hull_meV_per_atom": 9, "magnetic_order": "antiferromagnetic"}, "notes_on_the_results": {"notes": ["The remaining notes are on the crystal's structure and ground state.", "The crystal lies 9 meV per atom above another structure of this formula, one from the Materials Project in space group Fm-3m."]}, "run_times": {"this_property": ["Our DFT code, r²SCAN single point with Bader charges (8 atoms, 864 k-points, spin-polarised): 1.7 min on 4 vCPUs (Intel Xeon)."]}}